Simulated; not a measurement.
{"formula": "C16H12O5", "space_group": "P-1", "property": "orbital make-up of the electronic states", "method": {"name": "r²SCAN+rVV10, with Löwdin's projections of the states", "program": "our DFT code", "known_error": "In our tests on 61 crystals, our DFT code and VASP agreed within 0.05 eV on a centre and 1 point on a share nine times in ten, but another choice of orbitals often changes a share by 10 to 60% of itself, and typically moves a centre by 0.1 eV, or by 0.3 for an early metal's d and 0.7 for a metal's p."}, "notes": ["Our DFT code projects the states on free atoms' orbitals, made orthogonal by Löwdin's method, and our own script averages over energy, so counts and shares are approximate.", "A shell's centre is the mean energy of the middle 80% of its filled states, over all its element's atoms, and its marks are the means around their 10% and 90% points. Its count includes its share of the bonds, so a formally empty shell has one too.", "What a shell has below the lowest energy that is counted, as in the 2s bands of N, O and F, is left out, so its count can be short.", "Energies are from the valence-band top, and states are counted down to −12 eV. A shell may have gaps between its marks, so its centre is a mean and needn't be a level. Weight in a distant band can pull a mark far out, and the centre too.", "The shares of the highest filled and the lowest empty state are means over any states that are degenerate with them. Those within 0.3 eV can differ, since a flatter band nearby can outweigh that state.", "The rest of the states lies in shells that aren't named, such as most elements' outer s, or in no orbital, as between the atoms."], "caution": "The crystal's structure or ground state is in some doubt; see the notes after the results.", "structure": {"cell": {"a": 7.224, "b": 7.967, "c": 11.444, "alpha": 96.71, "beta": 93.18, "gamma": 117.13}, "sites": [["C", "2i", 0.0019, 0.2206, 0.4724], ["C", "2i", 0.1886, 0.1642, 0.2461], ["C", "2i", 0.1973, 0.1639, 0.1248], ["C", "2i", 0.2009, 0.3262, 0.3169], ["C", "2i", 0.223, 0.3216, 0.0745], ["C", "2i", 0.2237, 0.4851, 0.2661], ["C", "2i", 0.2435, 0.3112, 0.9462], ["C", "2i", 0.2358, 0.4871, 0.1436], ["C", "2i", 0.2622, 0.4742, 0.89], ["C", "2i", 0.2548, 0.6488, 0.0868], ["C", "2i", 0.275, 0.4665, 0.7687], ["C", "2i", 0.2722, 0.6371, 0.9577], ["C", "2i", 0.2997, 0.6202, 0.7141], ["C", "2i", 0.2996, 0.7923, 0.9023], ["C", "2i", 0.3128, 0.7835, 0.7815], ["C", "2i", 0.4403, 0.7835, 0.3796], ["H", "2i", 0.0735, 0.9229, 0.5795], ["H", "2i", 0.0955, 0.7089, 0.5374], ["H", "2i", 0.0273, 0.2116, 0.5653], ["H", "2i", 0.1891, 0.0405, 0.0695], ["H", "2i", 0.1899, 0.9234, 0.2435], ["H", "2i", 0.2664, 0.3382, 0.7194], ["H", "2i", 0.3105, 0.6123, 0.6195], ["H", "2i", 0.3105, 0.9201, 0.9531], ["H", "2i", 0.3338, 0.9059, 0.7407], ["H", "2i", 0.4252, 0.9086, 0.4159], ["H", "2i", 0.4679, 0.1841, 0.695], ["H", "2i", 0.5164, 0.7412, 0.4475], ["O", "2i", 0.1765, 0.0199, 0.2998], ["O", "2i", 0.204, 0.334, 0.4363], ["O", "2i", 0.251, 0.1744, 0.8892], ["O", "2i", 0.2314, 0.6348, 0.3402], ["O", "2i", 0.2536, 0.7929, 0.1395]], "relaxed_in": "r²SCAN+rVV10", "starting_structure": "a measured one from the Crystallography Open Database"}, "values": {"filled_shells": {"C 2p": {"electrons_per_atom": 2.7, "centre_eV": -5.15, "lower_mark_eV": -9.6, "upper_mark_eV": -1.0}, "H 1s": {"electrons_per_atom": 0.7, "centre_eV": -5.6, "lower_mark_eV": -9.9, "upper_mark_eV": -2.6}, "O 2p": {"electrons_per_atom": 4.5, "centre_eV": -3.95, "lower_mark_eV": -8.0, "upper_mark_eV": -0.7}}, "shares_within_0.3_eV_of_the_valence_band_top_percent": {"C 2p": 68, "O 2p": 29, "H 1s": 1, "the rest": 2}, "shares_within_0.3_eV_of_the_conduction_band_bottom_percent": {"C 2p": 70, "O 2p": 28, "the rest": 2}, "shares_of_the_highest_filled_state_percent": {"C 2p": 73, "O 2p": 24, "H 1s": 1, "the rest": 2}, "shares_of_the_lowest_empty_state_percent": {"C 2p": 72, "O 2p": 26, "the rest": 2}}, "ground_state": {"method": "r²SCAN+rVV10", "program": "our DFT code", "energy_above_hull_meV_per_atom": 257, "magnetic_order": "none"}, "notes_on_the_results": {"notes": ["The remaining notes are on the crystal's structure and ground state.", "Its volume ends 8% smaller than in the measured structure from which it began. The calculation leaves out thermal and zero-point expansion.", "In our tests on crystals of molecules, so narrow a gap in r²SCAN+rVV10 was typically 25 to 40% narrower than HSE06's, which may itself be too narrow."]}, "run_times": {"this_property": ["Our DFT code, r²SCAN+rVV10 single point with density of states (66 atoms, 48 k-points, 360-point k-mesh for the density of states): 1.7 min on 16 vCPUs (AMD EPYC)."]}}